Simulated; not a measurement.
{"formula": "LaCoIr2Ga4", "space_group": "R-3m", "property": "Bader charges", "method": {"name": "r²SCAN, with Bader's analysis of the density", "program": "our DFT code", "known_error": "In our tests on over 100 crystals, our DFT code's and VASP's mean charges of an element differed by 0.01 e in the median, and by about 0.3 e at most, in perchlorates, where our DFT code's match a calculation with all the electrons."}, "notes": ["Sites are numbered by element in the order of the structure's list, and are given only where an element's atoms differ by 0.05 e or more.", "A Bader charge is not an oxidation state: in a salt it's usually smaller, and in an alloy it also counts how the atoms share the space.", "Our own script averages the atoms' charges, and gives any maximum of the density on a bond between two like atoms of a non-metal or metalloid to those atoms.", "Electrons between the atoms, as in an electride, count as an atom's unless the density has a maximum there.", "The values leave out spin–orbit coupling.", "The remaining notes are on the crystal's structure and ground state.", "r²SCAN puts the magnetic metals Cr, Fe and Co too low in energy beside many of their compounds, so one that has been made can seem unstable, most of all where that element is among its competing phases.", "r²SCAN can give a metal moments that are too large, or that the real one lacks, and can choose the wrong order."], "caution": "The crystal's structure or ground state is in some doubt; see the notes after the results.", "structure": {"cell": {"a": 4.208, "c": 26.586}, "sites": [["La", "3a", 0, 0, 0], ["Co", "3b", 0, 0, 0.5], ["Ir", "6c", 0, 0, 0.2306], ["Ga", "6c", 0, 0, 0.1341], ["Ga", "6c", 0, 0, 0.4067]], "relaxed_in": "r²SCAN", "starting_structure": "a calculated one from the Alexandria database"}, "values": {"mean_charges_e": {"La": 1.5, "Co": 0.05, "Ir": -1.41, "Ga": 0.32}, "charges_of_unlike_sites_e": {"Ga1": 0.62, "Ga2": 0.02}, "mean_basin_volumes_Å3": {"La": 23.1, "Co": 11.4, "Ir": 22.7, "Ga": 14.0}}, "ground_state": {"method": "r²SCAN", "program": "our DFT code", "energy_above_hull_meV_per_atom": 89, "magnetic_order": "antiferromagnetic"}, "notes_on_the_results": {"notes": ["The remaining notes are on the crystal's structure and ground state.", "A non-collinear magnetic order, of which none was calculated, is likely to be lower."]}, "run_times": {"this_property": ["Our DFT code, r²SCAN single point with Bader charges (32 atoms, 200 k-points, spin-polarised): 2.3 min on 16 vCPUs (AMD EPYC)."]}}